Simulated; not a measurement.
{"formula": "LaZn2In", "space_group": "Pmma", "property": "relaxed structure and formation energy", "method": {"name": "r²SCAN", "program": "dft", "known_error": "On alloys and other crystals with few anions or none in our tests, it missed measured formation enthalpies by 0.05 eV per atom and volumes by 1.5% on average. Its competing phases and elements may have used any of our builds. Put on one zero, their energies agreed within 0.13 meV per atom in nine of ten, but about one magnetic run in fifty ended in another state."}, "notes": ["A learned potential took the relaxation's first steps, and DFT finished it. No distortion of lower symmetry was looked for, except any that an order of spins or orbitals brings, so the crystal may be unstable against one.", "The hull is built from a list of measured and predicted phases of these elements, in the same method. Most of those were relaxed by a learned potential and then loosely by DFT, which in a few left the potential's cell as it was.", "The states at the Fermi level are averaged over about 0.1 eV.", "A label such as Zn1 counts that element's sites, in the structure's order.", "The formation energy is relative to double hcp La, hcp Zn and tetragonal In."], "caution": "Some of these results are doubtful; see the notes after them.", "values": {"formation_energy_eV_per_atom": -0.453, "energy_above_hull_meV_per_atom": 51, "cohesive_energy_eV_per_atom": 2.77, "band_gap_eV": 0.0, "states_at_fermi_level_per_eV_per_atom": 0.36, "unenhanced_sommerfeld_coefficient_mJ_per_K2_per_mol_of_atoms": 0.84, "density_g_per_cm3": 7.16, "volume_Å3_per_atom": 22.3, "magnetic_order": "none", "dimensions_of_bonding": 3, "is_polar": false, "nearest_neighbours_Å": {"Zn–Zn": 2.63, "Zn–In": 2.86, "La–Zn": 3.1}, "neighbours": {"La": "7 Zn (1 at 3.10, 2 at 3.15 and 4 at 3.46 Å) and 6 In (4 at 3.45 and 2 at 3.49 Å)", "Zn1": "6 Zn (4 at 2.63 and 2 at 2.69 Å), 2 In at 2.95 Å and 4 La at 3.46 Å [icosahedron]", "Zn2": "6 Zn (4 at 2.63 and 2 at 3.06 Å), 2 In at 2.86 Å and 3 La (1 at 3.10 and 2 at 3.15 Å)", "In": "4 Zn (2 at 2.86 and 2 at 2.95 Å), 6 La (4 at 3.45 and 2 at 3.49 Å) and 2 In at 3.67 Å"}, "lowest_mixture_of_other_formulas": [{"formula": "LaZnIn", "space_group": "P6_3mc", "share_of_atoms": 0.545, "formation_energy_eV_per_atom": -0.6, "structure_is_from": "our own calculations"}, {"formula": "La3Zn22", "space_group": "I4_1/amd", "share_of_atoms": 0.284, "formation_energy_eV_per_atom": -0.314, "structure_is_from": "the Materials Project"}, {"formula": "LaZn2In2", "space_group": "I4/mmm", "share_of_atoms": 0.171, "formation_energy_eV_per_atom": -0.514, "structure_is_by_analogy": true}], "energy_above_that_mixture_meV_per_atom": 51}, "structure": {"cell": {"a": 5.382, "b": 4.278, "c": 7.75}, "sites": [["La", "2e", 0.25, 0, 0.3049], ["Zn", "2b", 0, 0.5, 0], ["Zn", "2e", 0.25, 0, 0.9055], ["In", "2f", 0.25, 0.5, 0.6614]], "relaxed_in": "r²SCAN", "before_relaxation": {"source": "a calculated one from the Alexandria database", "space_group": "Pmma", "cell": {"a": 5.401, "b": 4.326, "c": 7.796}, "sites": [["La", "2e", 0.25, 0, 0.2988], ["Zn", "2b", 0, 0.5, 0], ["Zn", "2e", 0.25, 0, 0.9023], ["In", "2f", 0.25, 0.5, 0.6502]]}}, "notes_on_the_results": {"notes": ["In a separate calculation of its elastic constants at 0 K, a strain lowered the structure's energy, so it came out mechanically unstable. These values are for it undistorted.", "Another structure of this formula, one built by analogy with a form of LaRhZn₂, in space group Cmcm, lies 36 meV per atom below the crystal. That structure has a formation energy of −0.490 eV per atom and 22.2 Å³ per atom, and is listed with 8 atoms in its primitive cell. On its own mesh of k-points, that structure's gap is zero in r²SCAN.", "No lower state came from starting with parallel or opposed spins."]}, "run_times": {"relaxation_and_ground_state": ["The learned potential PET-MAD, first guess at the structure, which DFT may not use (8 atoms): 13 s on 4 vCPUs (Intel Xeon).", "r²SCAN single point, 8 runs (8 atoms): from 8 s (180 k-points, light settings) to 24 s (180 k-points, spin-polarised, light settings) on 4 vCPUs (Intel Xeon), summing to 1.9 min.", "r²SCAN single point, 4 runs (16 atoms, spin-polarised, light settings): from 7 s (90 k-points) to 11 s (100 k-points) on 16 vCPUs (Intel Xeon), summing to 36 s.", "r²SCAN relaxation (8 atoms, 224 k-points, 5 steps): 7 s on 16 vCPUs (Intel Xeon).", "r²SCAN single point with band energies (8 atoms, 240 k-points, bands at 240 k-points): 9 s on 16 vCPUs (Intel Xeon).", "Together these used 22 vCPU-minutes."]}}